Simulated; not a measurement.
{"formula": "YFe3Ge2", "space_group": "P6_3/mmc", "property": "magnetocrystalline anisotropy and orbital moments", "method": {"name": "r²SCAN with spin–orbit coupling, in the projected form, by second variation, summed by tetrahedra", "program": "dft", "known_error": "On 20 ferromagnetic metals in our tests, given their measured structures and orders, it had the measured easy direction for 16 and the anisotropy constant within a factor of two for 10, but another order can reverse its sign. r²SCAN has no unique form for spins that can tilt. On 60 random magnets with small cells, in the DFT code but with smearing, older PAW data and coarser k-meshes, the spin–orbit part in its multicollinear form, which we trust less, differed from the projected form's by a median of 21%, and had the other sign for 6. In the projected form, second variation came within 10% of self-consistent runs for 56 of the 58 of those that had both."}, "notes": ["Spin–orbit coupling is added to the collinear state by second variation. In r²SCAN the spin moments within atomic spheres are Fe1 ±2.80, Fe2 ±2.34, Ge ±0.05 μB.", "The anisotropy is for 0 K, and includes the dipolar energy. We haven't tested the orbital moments against measurements.", "The remaining notes are on the crystal's structure and ground state.", "r²SCAN puts the magnetic metals Cr, Fe and Co too low in energy beside many of their compounds, so one that has been made can seem unstable, most of all where that element is among its competing phases.", "r²SCAN can give a metal moments that are too large, or that the real one lacks, and can choose the wrong order."], "caution": "The crystal's structure or ground state is in some doubt; see the notes after the results.", "values": {"anisotropy_constant_MJ_per_m3": 0.32, "anisotropy_energy_meV_per_magnetic_atom": 0.064, "easy_axis": "c", "direction_is_clear_of_the_k_point_error": true, "orbital_moments_μB": {"spins along c": {"Fe1": 0.046, "Fe2": 0.066}, "spins along a": {"Fe1": 0.048, "Fe2": 0.061}}}, "structure": {"cell": {"a": 4.027, "c": 13.624}, "sites": [["Y", "2b", 0, 0, 0.25], ["Fe", "2a", 0, 0, 0], ["Fe", "4f", "1/3", "2/3", 0.0684], ["Ge", "4f", "1/3", "2/3", 0.6136]], "relaxed_in": "r²SCAN", "starting_structure": "a calculated one from the Open Quantum Materials Database"}, "ground_state": {"method": "r²SCAN", "program": "dft", "energy_above_hull_meV_per_atom": 17, "magnetic_order": "antiferromagnetic", "kind_of_order_is_decided_in_this_method": false}, "notes_on_the_results": {"notes": ["In the calculated order, spins are parallel out to 4.74 Å, and opposed in all of the Fe2–Fe2 pairs at 4.95 Å and in none at 5.01 Å. An element's sites are numbered as they come in the structure. The real crystal's pattern can be another.", "The easy axis is c. Spins at right angles to it, along a, cost 0.064 meV per magnetic atom more, so K = 0.320 MJ/m³, to within about 0.024 from the k-points and how they are summed.", "In meV per magnetic atom, the energy along a less that along c is made of +0.184 from spin–orbit coupling in second variation with smearing, +0.001 from removing the smearing and −0.121 from the dipolar fields between the atoms (without a sample's shape). Half the change in each element's spin–orbit energy is Y +0.001, Fe +0.165, Ge +0.014. That splits what two elements cause together equally between them, and would add up to the first part if second order were exact.", "Orbital moments are means over a site's atoms, projected on orthogonalised (Löwdin) atomic orbitals, in second variation, and positive where parallel to the atom's spin.", "The dipolar part is summed over the spin density of the run without spin–orbit coupling. It leaves out each atom's field on itself, taking an atom to be all the points that lie nearest to it.", "In its projected form, r²SCAN sees the spin density only along the direction that is being tested, so a tilt of the spins away from that direction has no exchange field.", "The finest k-mesh has 1,944 points. The directions' energies are summed on it by tetrahedra, which have no smearing but converge more slowly with the k-mesh. The density, the spin and orbital moments and the elements' shares have a Gaussian smearing of 0.1 eV. The PAW data and the cutoff, of 561 eV, are the defaults of the DFT code.", "The remaining notes are on the crystal's structure and ground state.", "The magnetic order is undecided, since the lowest states are too close to rank with confidence."]}, "run_times": {"this_property": ["r²SCAN single point (12 atoms, 243 k-points, spin-polarised): 26 s on 4 vCPUs (Intel Xeon).", "NumPy and SciPy, dipolar sum over the spin density: 7 s on 4 vCPUs (Intel Xeon).", "r²SCAN single point with force-theorem magnetic anisotropy, continued from the converged state (12 atoms, 243 k-points, 1,944-point k-mesh for the non-self-consistent bands, spin-polarised): 4.2 min on 4 vCPUs (Intel Xeon).", "Together these used 19 vCPU-minutes."]}}